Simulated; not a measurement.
{"formula": "Rb2BaMo2O8", "space_group": "R-3m", "property": "lattice thermal conductivity", "of": {"temperature_K": 300}, "method": {"name": "harmonic phonons by finite displacements in r²SCAN", "program": "Our DFT code for the forces and phonopy 4.13 for the interpolation, with our own scripts for the force constants and sums", "known_error": "In our tests of r²SCAN, 11 of 136 crystals with a measured structure had an imaginary mode, and in 7 crystals whose lowest mode was at 20i to 73i cm⁻¹, VASP's lay within 9 cm⁻¹ of it."}, "notes": ["Wavevectors q are in the reciprocal axes of the conventional cell.", "The remaining notes are on the crystal's structure and ground state.", "In a wide-gap oxide of Ti, V, Nb, Ta, Mo or W, the gap in r²SCAN is typically 0 to 15% below the measured edge of absorption, by our tests."], "caution": "Some of these results are doubtful; see the notes after them.", "structure": {"cell": {"a": 6.072, "c": 22.213}, "sites": [["Rb", "6c", 0, 0, 0.1965], ["Ba", "3a", 0, 0, 0], ["Mo", "6c", 0, 0, 0.4013], ["O", "6c", 0, 0, 0.3221], ["O", "18h", 0.1597, 0.8403, 0.5733]], "relaxed_in": "r²SCAN", "starting_structure": "a calculated one from the Materials Cloud three-dimensional crystals database, as copied in the data set Massive Atomic Diversity"}, "values": {"conductivity_W_per_m_K": null}, "ground_state": {"method": "r²SCAN", "program": "our DFT code", "energy_above_hull_meV_per_atom": 0, "magnetic_order": "none"}, "notes_on_the_results": {"notes": ["No conductivity was calculated, since the Boltzmann equation needs every phonon to be real.", "There are imaginary modes at 4 of the 4 wavevectors that were calculated. The lowest calculated mode is 48i cm⁻¹ at q = (0, 0, 3/2). It has 52% of its kinetic energy on O and 46% on Ba, and moves the atoms mostly perpendicular to c. O moves furthest. So the crystal would distort at 0 K, unless zero-point motion prevents it. Heat can make such a structure stable, which harmonic phonons can't show."]}, "run_times": {"this_property": ["Our DFT code, r²SCAN single point, 13 runs (13 atoms, 4×4×4 k-mesh): 12 to 26 s each on 4 vCPUs (AMD EPYC), summing to 4.6 min.", "Our DFT code, r²SCAN single point, 32 runs (26 atoms, 32 k-points): 13 to 22 s each on 16 vCPUs (AMD EPYC), summing to 9.2 min.", "Our DFT code, r²SCAN DFPT permittivity and Born charges with their ground state (13 atoms, 49 k-points, further k-points of its own for the field's response): 10 s on 16 vCPUs (AMD EPYC).", "phonopy, phonon spectrum and thermal properties from given force constants (13 atoms): 3 s on 4 vCPUs (AMD EPYC).", "phonopy, phonon density of states from given force constants (13 atoms): 2 s on 4 vCPUs (AMD EPYC).", "Together these used 2.8 vCPU-hours."]}}